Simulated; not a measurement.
{"material": "amorphous Hf₀.₉Y₀.₁O₁.₉₅ on GaN", "family": "amorphous insulators on GaN and silicon carbide", "design": {"channel": "GaN", "host": "Hf", "guest": "Y", "share": 0.1, "nitrogen": 0}, "what": "one cell of amorphous Hf₀.₉Y₀.₁O₁.₉₅", "formula": "Hf32Y4O70", "method": "Quenched from the melt with the learned potential PET-MAD, which also gave the vibrations, and relaxed with its cell in r²SCAN (our DFT code). The gap with vibrations is from one snapshot, so its difference from the gap at rest is noisy. A gap is at Γ. It passes over one filled level for every 20 anions, and up to as many empty ones that are spread over fewer than ten atoms. The optical permittivity is from r²SCAN in VASP.", "check_against_measurements": {"summary": "Barriers for holes were compared with 18 photoemission values from three groups, mostly of simple oxides on GaN. A change of insulator within one group's values was 0.63 eV off, against 1.03 eV for predicting no change, but among the metal oxides alone it was hardly better than predicting no change. Barriers for electrons failed the same check (1.6 eV off, no better than no change), and oxynitrides, the interface's own dipole and the other properties are unchecked.", "properties": {"barrier for holes": {"bar": "missed, with an error in a change of 0.63 eV, where 0.5 was allowed and predicting no change gives 1.03", "least_change_taken_as_resolved": "0.65 eV"}}, "failed": {"barrier for electrons": "an error in a change of 1.63 eV, against a bar of 0.50 and 1.60 for predicting no change"}}, "caveats": ["The hybrid's gaps of these glasses can miss those of real films by about 2 eV either way. Silica's is 9.9 eV against a measured 8.9 (Afanas'ev and Stesmans, 2000), and MgO's barriers on GaN are 2.3 eV for holes and 0.1 for electrons, against a measured 1.2 and 2.8 (Supardan and colleagues, 2019)."], "caution": "Some of these results are doubtful; see the notes after them.", "quench_ps": 14.1, "partly_crystallised": false, "density_g_cm3": 8.259, "optical_permittivity_zz": 3.936, "gap_ev": {"r2scan": 4.515, "hse06": 5.623, "dielectric_dependent_pbe0": 6.426, "dielectric_dependent_pbe0_with_vibrations": 6.094}, "cations": {"Hf": {"anions_around": 6.469, "median_bond_angstrom": 2.107}, "Y": {"anions_around": 6.75, "median_bond_angstrom": 2.331}}, "largest_force_left_ev_angstrom": 0.054, "structure_from_learned_potential": {"lattice_angstrom": [[11.321, 0.0, 0.0], [0.0, 11.321, 0.0], [0.0, 0.0, 11.321]], "sites_fractional": [["O", 0.0813, 0.2115, 0.8357], ["Hf", 0.5874, 0.8934, 0.3495], ["Hf", 0.7366, 0.0627, 0.1265], ["Y", 0.3776, 0.634, 0.6264], ["Hf", 0.0214, 0.3603, 0.7487], ["Hf", 0.2121, 0.3507, 0.9718], ["O", 0.217, 0.924, 0.1911], ["O", 0.6492, 0.8126, 0.5087], ["O", 0.4288, 0.1736, 0.723], ["O", 0.8219, 0.6915, 0.4045], ["O", 0.7949, 0.7345, 0.1445], ["O", 0.6228, 0.0361, 0.9884], ["O", 0.2649, 0.3072, 0.796], ["Hf", 0.4342, 0.5999, 0.9137], ["O", 0.8829, 0.0764, 0.8184], ["Hf", 0.6074, 0.8605, 0.929], ["Hf", 0.864, 0.8235, 0.5114], ["Hf", 0.6824, 0.3671, 0.2449], ["Hf", 0.545, 0.8911, 0.6447], ["Hf", 0.9092, 0.3864, 0.0721], ["O", 0.3602, 0.8386, 0.6595], ["O", 0.1218, 0.2922, 0.6144], ["O", 0.4328, 0.7796, 0.9454], ["O", 0.3376, 0.4409, 0.6061], ["O", 0.4994, 0.419, 0.2669], ["Hf", 0.734, 0.6348, 0.7539], ["Hf", 0.629, 0.6653, 0.1425], ["O", 0.2833, 0.6511, 0.8208], ["O", 0.0634, 0.5284, 0.6734], ["Y", 0.9465, 0.8995, 0.7737], ["O", 0.8537, 0.7565, 0.6671], ["O", 0.2239, 0.8175, 0.0032], ["O", 0.4973, 0.5405, 0.7638], ["O", 0.714, 0.4115, 0.0622], ["O", 0.2969, 0.6935, 0.242], ["Hf", 0.5495, 0.1617, 0.5847], ["O", 0.0405, 0.8249, 0.4912], ["Hf", 0.0684, 0.8818, 0.0914], ["Hf", 0.9679, 0.1436, 0.964], ["O", 0.2521, 0.8896, 0.4213], ["O", 0.8701, 0.9827, 0.5855], ["O", 0.7288, 0.5626, 0.5929], ["O", 0.281, 0.0334, 0.8322], ["Hf", 0.2551, 0.09, 0.1218], ["Hf", 0.7068, 0.3177, 0.9039], ["O", 0.1335, 0.8017, 0.7482], ["O", 0.8845, 0.3081, 0.6426], ["O", 0.6611, 0.6583, 0.9536], ["O", 0.7227, 0.9637, 0.2763], ["Hf", 0.3491, 0.5166, 0.2188], ["O", 0.269, 0.0606, 0.5623], ["O", 0.0081, 0.7848, 0.9478], ["O", 0.089, 0.0143, 0.6812], ["O", 0.8133, 0.2057, 0.0363], ["O", 0.9058, 0.9957, 0.0772], ["O", 0.4905, 0.9495, 0.8188], ["O", 0.661, 0.4175, 0.4314], ["Hf", 0.6594, 0.6107, 0.4269], ["O", 0.9385, 0.5579, 0.0694], ["Hf", 0.4248, 0.3654, 0.7633], ["Hf", 0.1842, 0.8929, 0.5873], ["O", 0.4942, 0.5786, 0.4856], ["O", 0.0751, 0.5777, 0.3646], ["O", 0.5308, 0.2741, 0.9026], ["Hf", 0.7196, 0.379, 0.612], ["O", 0.7121, 0.4548, 0.7876], ["O", 0.5408, 0.3468, 0.6148], ["O", 0.7818, 0.8402, 0.889], ["O", 0.3884, 0.9967, 0.0448], ["O", 0.1019, 0.4698, 0.8895], ["O", 0.462, 0.6028, 0.0973], ["Hf", 0.208, 0.1538, 0.7063], ["Hf", 0.3693, 0.8328, 0.1288], ["Hf", 0.1612, 0.7366, 0.3593], ["O", 0.0554, 0.2819, 0.0614], ["O", 0.5049, 0.9961, 0.4908], ["O", 0.4338, 0.9416, 0.275], ["O", 0.3667, 0.4434, 0.9279], ["O", 0.5695, 0.7228, 0.3069], ["O", 0.8673, 0.3897, 0.2426], ["O", 0.5672, 0.8327, 0.1071], ["O", 0.2655, 0.1503, 0.2824], ["O", 0.8936, 0.3365, 0.8881], ["O", 0.3211, 0.2086, 0.0074], ["Hf", 0.3433, 0.0497, 0.3999], ["Hf", 0.8562, 0.7016, 0.986], ["Hf", 0.0892, 0.6295, 0.8124], ["Y", 0.1604, 0.4697, 0.5077], ["O", 0.8974, 0.6122, 0.8332], ["O", 0.3007, 0.4466, 0.3752], ["O", 0.4403, 0.2141, 0.451], ["O", 0.7067, 0.5545, 0.2596], ["O", 0.2359, 0.4437, 0.1196], ["O", 0.0345, 0.7724, 0.2275], ["Hf", 0.8123, 0.1301, 0.6586], ["Hf", 0.3014, 0.8571, 0.8449], ["O", 0.2254, 0.6685, 0.5186], ["O", 0.7113, 0.2074, 0.5246], ["Hf", 0.4562, 0.3992, 0.4516], ["O", 0.6683, 0.1971, 0.2175], ["Hf", 0.4472, 0.1102, 0.9049], ["Y", 0.9142, 0.6044, 0.2606], ["O", 0.6912, 0.2331, 0.7446], ["O", 0.1122, 0.049, 0.0252], ["O", 0.6508, 0.0264, 0.6663], ["O", 0.6008, 0.7599, 0.7492]]}, "structure_after_r2scan": {"lattice_angstrom": [[11.106, -0.044, 0.027], [-0.044, 11.368, 0.051], [0.027, 0.051, 11.446]], "sites_fractional": [["O", 0.0749, 0.1966, 0.826], ["Hf", 0.5868, 0.8958, 0.3543], ["Hf", 0.7303, 0.0634, 0.1275], ["Y", 0.38, 0.6344, 0.6286], ["Hf", 0.0339, 0.3544, 0.7519], ["Hf", 0.2184, 0.3587, 0.9788], ["O", 0.212, 0.9288, 0.1896], ["O", 0.6517, 0.8161, 0.5113], ["O", 0.4179, 0.1785, 0.7225], ["O", 0.8258, 0.6906, 0.4032], ["O", 0.7985, 0.7354, 0.1393], ["O", 0.6196, 0.0378, 0.9857], ["O", 0.2512, 0.3177, 0.7972], ["Hf", 0.4486, 0.6019, 0.9155], ["O", 0.8763, 0.068, 0.8201], ["Hf", 0.6055, 0.8634, 0.9285], ["Hf", 0.859, 0.8243, 0.5109], ["Hf", 0.682, 0.3676, 0.241], ["Hf", 0.5451, 0.8918, 0.6453], ["Hf", 0.9125, 0.3846, 0.0695], ["O", 0.3602, 0.8388, 0.6589], ["O", 0.1273, 0.2882, 0.6114], ["O", 0.4318, 0.78, 0.9487], ["O", 0.3386, 0.4429, 0.6077], ["O", 0.5004, 0.4221, 0.27], ["Hf", 0.7293, 0.6312, 0.7492], ["Hf", 0.6282, 0.6718, 0.1471], ["O", 0.2894, 0.6505, 0.8224], ["O", 0.0736, 0.5243, 0.6776], ["Y", 0.9446, 0.8939, 0.7729], ["O", 0.849, 0.756, 0.6643], ["O", 0.2213, 0.8203, 0.0053], ["O", 0.5053, 0.5401, 0.7629], ["O", 0.7157, 0.4072, 0.0597], ["O", 0.2999, 0.6992, 0.2443], ["Hf", 0.5485, 0.1628, 0.5873], ["O", 0.0398, 0.8249, 0.4909], ["Hf", 0.0599, 0.8821, 0.0926], ["Hf", 0.9648, 0.1404, 0.9601], ["O", 0.253, 0.8919, 0.4198], ["O", 0.8682, 0.9822, 0.5848], ["O", 0.7305, 0.5608, 0.5912], ["O", 0.2788, 0.0304, 0.8339], ["Hf", 0.2478, 0.0948, 0.12], ["Hf", 0.7076, 0.3149, 0.9014], ["O", 0.1332, 0.7982, 0.7493], ["O", 0.8915, 0.3073, 0.6456], ["O", 0.6534, 0.6553, 0.9547], ["O", 0.7229, 0.967, 0.28], ["Hf", 0.3502, 0.5231, 0.2246], ["O", 0.2691, 0.0597, 0.5601], ["O", 0.0028, 0.7876, 0.9505], ["O", 0.0893, 0.009, 0.68], ["O", 0.81, 0.2029, 0.0352], ["O", 0.8987, 0.9952, 0.0805], ["O", 0.488, 0.9493, 0.8182], ["O", 0.6648, 0.4168, 0.4306], ["Hf", 0.6633, 0.6064, 0.4247], ["O", 0.9388, 0.5565, 0.0664], ["Hf", 0.4199, 0.3682, 0.7627], ["Hf", 0.1861, 0.8914, 0.5856], ["O", 0.4959, 0.5792, 0.4862], ["O", 0.076, 0.5777, 0.365], ["O", 0.5287, 0.2724, 0.8983], ["Hf", 0.7248, 0.3772, 0.6128], ["O", 0.7183, 0.4523, 0.7871], ["O", 0.5422, 0.3469, 0.6167], ["O", 0.7783, 0.8353, 0.8857], ["O", 0.3863, 0.003, 0.0476], ["O", 0.0996, 0.4691, 0.8963], ["O", 0.4655, 0.5987, 0.099], ["Hf", 0.2093, 0.1497, 0.7049], ["Hf", 0.3654, 0.8403, 0.1294], ["Hf", 0.1605, 0.7389, 0.3621], ["O", 0.0607, 0.2768, 0.0584], ["O", 0.5051, 0.9975, 0.4924], ["O", 0.4354, 0.9465, 0.2754], ["O", 0.3744, 0.446, 0.9272], ["O", 0.5737, 0.7257, 0.3097], ["O", 0.8692, 0.3873, 0.2377], ["O", 0.568, 0.8374, 0.1068], ["O", 0.2631, 0.1505, 0.28], ["O", 0.8983, 0.3299, 0.8887], ["O", 0.3188, 0.2107, 0.0038], ["Hf", 0.343, 0.0531, 0.3981], ["Hf", 0.8525, 0.6949, 0.9813], ["Hf", 0.0924, 0.6252, 0.8126], ["Y", 0.1585, 0.4691, 0.5073], ["O", 0.8987, 0.6138, 0.8281], ["O", 0.3011, 0.4485, 0.3781], ["O", 0.4412, 0.216, 0.452], ["O", 0.7085, 0.555, 0.2567], ["O", 0.2377, 0.4515, 0.1232], ["O", 0.0351, 0.7714, 0.2297], ["Hf", 0.8169, 0.1289, 0.6607], ["Hf", 0.2982, 0.8542, 0.8457], ["O", 0.2275, 0.6702, 0.5189], ["O", 0.7131, 0.2081, 0.5279], ["Hf", 0.458, 0.3998, 0.4538], ["O", 0.6629, 0.1981, 0.2165], ["Hf", 0.4448, 0.1092, 0.9052], ["Y", 0.9172, 0.6054, 0.2561], ["O", 0.6926, 0.2324, 0.7438], ["O", 0.1078, 0.0451, 0.0212], ["O", 0.6494, 0.029, 0.6692], ["O", 0.5952, 0.7577, 0.7478]]}, "notes_on_the_results": {"known_limit": "Against 12 measured cases on GaN and SiC, ten of this method's conduction edges were within about 0.8 eV, as often high as low. MgO's was about 3 eV too low, and that of an oxide of Al and Ti 1.5 eV too high. So a change in the barrier for electrons between insulators was no better than predicting none. "}, "run_times": ["r²SCAN and HSE06 on the channel's crystal in our DFT code (4 atoms): 11 s on 16 vCPUs (Intel Xeon).", "melt, quench and vibrations of the glass with PET-MAD, 6 runs (106 atoms): 2,317 to 2,906 s each on 4 vCPUs (AMD EPYC).", "r²SCAN relaxation of the glass in our DFT code, 6 runs (106 atoms): 122 to 735 s each on 16 vCPUs (AMD EPYC, Intel Xeon).", "levels of the glass in our DFT code, once with HSE06 and twice with dielectric-dependent PBE0, 6 runs (106 atoms): 489 to 1,132 s each on 16 vCPUs (AMD EPYC, Intel Xeon).", "melt and quench of the insulator on the channel with PET-MAD, 10 runs (283 atoms): 680 to 2,618 s each on 16 vCPUs (AMD EPYC, Intel Xeon).", "r²SCAN relaxation of the stack in our DFT code, 10 runs (373 atoms): 371 to 1,405 s each on 16 vCPUs (AMD EPYC, Intel Xeon)."]}